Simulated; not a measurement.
{"formula": "C8H12N2O4", "space_group": "P-1", "property": "electric field gradients and quadrupole couplings", "method": {"name": "r²SCAN+rVV10", "program": "dft", "known_error": "In our tests on 74 crystals, 83 quadrupole couplings of various elements lay typically 10% from the measured ones, and within 25% four times in five, though small ones can be far off."}, "notes": ["The gradients are for atoms at rest. Vzz is the tensor's principal value of largest size. A coupling is the size of eQVzz/h, for the isotope's tabulated quadrupole moment Q (Stone, IAEA, INDC(NDS)-0833, 2021). A site's number counts its element's sites in the structure's order.", "Our tests had no ²H, and no ¹⁴N in a molecule. Where water or a CH₃, NH₃ or NH₄ group turns, a measured coupling is an average, and can be far smaller.", "The remaining notes are on the crystal's structure and ground state.", "In a crystal of molecules, the gap in r²SCAN+rVV10 was typically 35 to 45% narrower than by G₀W₀ in our tests."], "caution": "Some of these results are doubtful; see the notes after them.", "values": {"sites": {"C1": {"Vzz_1e21_V_per_m2": 3.07, "asymmetry": 0.67}, "C2": {"Vzz_1e21_V_per_m2": 3.43, "asymmetry": 0.76}, "C3": {"Vzz_1e21_V_per_m2": 0.84, "asymmetry": 0.93}, "C4": {"Vzz_1e21_V_per_m2": 3.26, "asymmetry": 0.71}, "C5": {"Vzz_1e21_V_per_m2": 3.17, "asymmetry": 0.7}, "C6": {"Vzz_1e21_V_per_m2": 1.02, "asymmetry": 0.1}, "C7": {"Vzz_1e21_V_per_m2": 3.98, "asymmetry": 0.83}, "C8": {"Vzz_1e21_V_per_m2": 4.05, "asymmetry": 0.84}, "H1": {"Vzz_1e21_V_per_m2": 2.8, "asymmetry": 0.07, "isotope": "2H", "quadrupole_coupling_size_MHz": 0.193, "highest_NQR_line_MHz": 0.148}, "H2": {"Vzz_1e21_V_per_m2": 2.77, "asymmetry": 0.03, "isotope": "2H", "quadrupole_coupling_size_MHz": 0.192, "highest_NQR_line_MHz": 0.145}, "H3": {"Vzz_1e21_V_per_m2": 2.75, "asymmetry": 0.03, "isotope": "2H", "quadrupole_coupling_size_MHz": 0.19, "highest_NQR_line_MHz": 0.144}, "H4": {"Vzz_1e21_V_per_m2": 2.83, "asymmetry": 0.04, "isotope": "2H", "quadrupole_coupling_size_MHz": 0.195, "highest_NQR_line_MHz": 0.148}, "H5": {"Vzz_1e21_V_per_m2": 2.73, "asymmetry": 0.04, "isotope": "2H", "quadrupole_coupling_size_MHz": 0.189, "highest_NQR_line_MHz": 0.143}, "H6": {"Vzz_1e21_V_per_m2": 2.78, "asymmetry": 0.03, "isotope": "2H", "quadrupole_coupling_size_MHz": 0.192, "highest_NQR_line_MHz": 0.145}, "H7": {"Vzz_1e21_V_per_m2": 2.64, "asymmetry": 0.03, "isotope": "2H", "quadrupole_coupling_size_MHz": 0.182, "highest_NQR_line_MHz": 0.138}, "H8": {"Vzz_1e21_V_per_m2": 2.76, "asymmetry": 0.05, "isotope": "2H", "quadrupole_coupling_size_MHz": 0.191, "highest_NQR_line_MHz": 0.145}, "H9": {"Vzz_1e21_V_per_m2": 2.84, "asymmetry": 0.05, "isotope": "2H", "quadrupole_coupling_size_MHz": 0.196, "highest_NQR_line_MHz": 0.15}, "H10": {"Vzz_1e21_V_per_m2": 2.89, "asymmetry": 0.05, "isotope": "2H", "quadrupole_coupling_size_MHz": 0.2, "highest_NQR_line_MHz": 0.152}, "H11": {"Vzz_1e21_V_per_m2": 2.18, "asymmetry": 0.15, "isotope": "2H", "quadrupole_coupling_size_MHz": 0.151, "highest_NQR_line_MHz": 0.119}, "H12": {"Vzz_1e21_V_per_m2": 2.14, "asymmetry": 0.16, "isotope": "2H", "quadrupole_coupling_size_MHz": 0.148, "highest_NQR_line_MHz": 0.117}, "O1": {"Vzz_1e21_V_per_m2": -14.7, "asymmetry": 0.11, "isotope": "17O", "quadrupole_coupling_size_MHz": 9.11, "highest_NQR_line_MHz": 2.73}, "O2": {"Vzz_1e21_V_per_m2": -14.8, "asymmetry": 0.11, "isotope": "17O", "quadrupole_coupling_size_MHz": 9.13, "highest_NQR_line_MHz": 2.73}, "O3": {"Vzz_1e21_V_per_m2": 12.3, "asymmetry": 0.22, "isotope": "17O", "quadrupole_coupling_size_MHz": 7.59, "highest_NQR_line_MHz": 2.26}, "O4": {"Vzz_1e21_V_per_m2": 12.1, "asymmetry": 0.21, "isotope": "17O", "quadrupole_coupling_size_MHz": 7.5, "highest_NQR_line_MHz": 2.23}, "N1": {"Vzz_1e21_V_per_m2": -9.16, "asymmetry": 0.47, "Vzz_axis": "at 59° to its shortest bond (to C)", "isotope": "14N", "quadrupole_coupling_size_MHz": 4.53, "highest_NQR_line_MHz": 3.93}, "N2": {"Vzz_1e21_V_per_m2": -9.19, "asymmetry": 0.46, "Vzz_axis": "at 59° to its shortest bond (to C)", "isotope": "14N", "quadrupole_coupling_size_MHz": 4.54, "highest_NQR_line_MHz": 3.93}}}, "structure": {"cell": {"a": 5.349, "b": 7.888, "c": 11.682, "alpha": 68.74, "beta": 87.71, "gamma": 90.5}, "sites": [["C", "2i", -0.008, 0.0478, 0.3783], ["C", "2i", 0.0148, 0.1653, 0.0073], ["C", "2i", 0.1572, 0.4064, 0.6516], ["C", "2i", 0.1878, 0.8956, 0.5552], ["C", "2i", 0.2007, 0.1043, 0.9465], ["C", "2i", 0.2998, 0.4593, 0.1933], ["C", "2i", 0.3453, 0.3122, 0.5991], ["C", "2i", 0.495, 0.6317, 0.851], ["H", "2i", -0.0134, 0.087, 0.2794], ["H", "2i", -0.0034, 0.3133, 0.6904], ["H", "2i", 0.0256, 0.2991, 0.0128], ["H", "2i", 0.0892, 0.5258, 0.5797], ["H", "2i", 0.1192, 0.4304, 0.1634], ["H", "2i", 0.2316, 0.4426, 0.7254], ["H", "2i", 0.2917, 0.4073, 0.2939], ["H", "2i", 0.3421, 0.8113, 0.5982], ["H", "2i", 0.363, 0.1892, 0.9024], ["H", "2i", 0.336, 0.6053, 0.1602], ["H", "2i", 0.4074, 0.8571, 0.869], ["H", "2i", 0.3863, 0.8553, 0.3607], ["O", "2i", 0.2934, 0.5586, 0.8962], ["O", "2i", 0.3536, 0.3236, 0.492], ["O", "2i", 0.4505, 0.1958, 0.1669], ["O", "2i", 0.4974, 0.2079, 0.6814], ["N", "2i", 0.1857, 0.9397, 0.9392], ["N", "2i", 0.1788, 0.9434, 0.4337]], "relaxed_in": "r²SCAN+rVV10", "starting_structure": "a measured one from the Crystallography Open Database"}, "ground_state": {"method": "r²SCAN+rVV10", "program": "dft", "energy_above_hull_meV_per_atom": 180, "magnetic_order": "none"}, "notes_on_the_results": {"notes": ["By Löwdin's projections, N1's p orbital along the axis of Vzz holds 1.56 electrons, and the two across it 1.15 each on average; N2's p orbital along the axis of Vzz holds 1.56 electrons, and the two across it 1.14 each on average. These counts move charge from anions to cations, so they compare only between sites with like neighbours, and to about 0.03 electron. In our tests such counts followed large changes of a gradient, but not always those of about 10%.", "Where the asymmetry is near 1, Vzz's sign and axis say little.", "The remaining notes are on the crystal's structure and ground state.", "Its volume ends 9% smaller than in the measured structure from which it began. The calculation leaves out thermal and zero-point expansion."]}, "run_times": {"this_property": ["r²SCAN+rVV10 single point with electric field gradients (52 atoms, 96 k-points): 20 s on 16 vCPUs (AMD EPYC).", "r²SCAN+rVV10 single point (52 atoms, 96 k-points): 29 s on 16 vCPUs (AMD EPYC).", "Together these used 13 vCPU-minutes."]}}